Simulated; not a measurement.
{"formula": "HfRhCuSn", "space_group": "F-43m", "property": "Bader charges", "method": {"name": "r²SCAN, with Bader's analysis of the density", "program": "our DFT code", "known_error": "In our tests on over 100 crystals, our DFT code's and VASP's mean charges of an element differed by 0.01 e in the median, and by about 0.3 e at most, in perchlorates, where our DFT code's match a calculation with all the electrons."}, "notes": ["A Bader charge is not an oxidation state: in a salt it's usually smaller, and in an alloy it also counts how the atoms share the space.", "Our own script averages the atoms' charges, and gives any maximum of the density on a bond between two like atoms of a non-metal or metalloid to those atoms.", "Electrons between the atoms, as in an electride, count as an atom's unless the density has a maximum there.", "The values leave out spin–orbit coupling."], "values": {"mean_charges_e": {"Hf": 1.6, "Rh": -1.35, "Cu": -0.29, "Sn": 0.05}, "mean_basin_volumes_Å3": {"Hf": 13.5, "Rh": 20.0, "Cu": 13.7, "Sn": 18.7}}, "structure": {"cell": {"a": 6.412}, "sites": [["Hf", "4a", 0, 0, 0], ["Rh", "4c", 0.25, 0.25, 0.25], ["Cu", "4d", 0.75, 0.75, 0.75], ["Sn", "4b", 0.5, 0.5, 0.5]], "relaxed_in": "r²SCAN", "starting_structure": "a calculated one from the Open Quantum Materials Database"}, "ground_state": {"method": "r²SCAN", "program": "our DFT code", "energy_above_hull_meV_per_atom": 53, "magnetic_order": "none"}, "run_times": {"this_property": ["Our DFT code, r²SCAN single point with Bader charges (4 atoms, 15×15×15 k-mesh): 19 s on 4 vCPUs (AMD EPYC)."]}}